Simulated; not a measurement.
{"film": "Rh", "face": "Rh(111)", "precursor": "Rh(C2H4)2Cp", "co_reactants": ["O3"], "abbreviations": {"CpH": "cyclopentadiene, C5H6", "Cp": "cyclopentadienyl, C5H5"}, "about": "A calculated cycle of thermal atomic layer deposition (ALD), in growth on one face of the film itself, so it says nothing of nucleation on another material. Its values are calculated, and use a measurement only where they say so. The precursor and the process may never have been tried, and volatility wasn't calculated. * marks an adsorbed species, (g) a gas and (s) a solid. Formulas show which atoms are joined, and no multiple bonds.", "caveat": "In rev-vdW-DF2's tests of this slab with Cl, CO and an adatom, a finer k-mesh than the energies' moved an energy of adsorption by up to 0.01 eV (0.6%), a wider cell (where the site was the same) by 0.04 eV (2.1%), and more held layers by 0.06 eV (3.0%), where the percentages are of those energies' mean size. The clean slab has no moment in rev-vdW-DF2, but r²SCAN+rVV10 has a magnetic state that is 3 meV an atom lower, which isn't used.", "series": ["Thermal ALD on Rh(111) with O3, in which the metal's precursor changes", "Thermal ALD on Rh(111) from Rh(C2H4)2Cp, in which the co-reactant changes", "Thermal ALD from Rh(C2H4)2Cp and O3, in which the film or its face changes"], "conditions": "Rh(C2H4)2Cp at 10 Pa for 2 s, then O3 at 100 Pa for 10 s, each followed by 5 s in vacuum.", "method": {"slab": "The slab was cut from the crystal at rev-vdW-DF2's lattice (a = 3.811 Å), and is 6.6 Å thick, with its lowest 50% of atoms held.", "dft": "Plane-wave PAW DFT in our DFT code. Each adsorbed fragment and each step was calculated alone on a slab about 11 to 14 Å wide. Learned potentials proposed poses and paths, and rev-vdW-DF2 gave the structures and the adsorbates' harmonic vibrations. r²SCAN+rVV10, optB88-vdW and RPBE are single points on those. optB88-vdW is close kin to rev-vdW-DF2, so their agreement shows little. RPBE has no dispersion, and can leave a molecule unbound on those structures, which acts as a false barrier to its landing, so its kinetics means little for bulky precursors.", "network": "The steps were listed by rule: the loss of each ligand, the scissions of small fragments, chosen transfers of H and of ligands, and the ways to volatile products. A step outside that list may be faster. A metal complex or silane that any of our cycles doses is taken only in the pose in which it lands, even where a step makes it on the face. Some have a form that is lower by 0.2 to about 2 eV, so such a step can be far too slow. A larger ligand breaks down only by the one or two routes that a rough search with the learned potential PET-MAD found easiest, and takes H in one order. That choice matters: for one Ru precursor, adding other cycles' carbon fragments cut the growth 7 to 600 times, and the precursor's own deposition thousands of times.", "rates": "Harmonic transition-state theory, on the adsorbates' own modes less a saddle's lowest, with those under 50 cm⁻¹ raised to that, and ideal gases with their full entropy. There's no tunnelling, and equivalent paths count once. Diffusion and a molecule's landing in its adsorbed state are assumed to have no barrier. An atom joins or leaves a solid, with no barrier, as a bare adatom. On a flat face a lone one usually lies well above the solid, so the last ligand may leave more easily at a real step or island. A metal atom can also do so with one of the face's O, as at a kink, and in a further run with one halogen. Either can give etching, which may or may not be real. Where DFT's layers of a compound film's own elements, or of Al or Zn, gather into islands, atoms also pass straight between those and the solids, which can speed etching as well as growth, though a step's values are a lone adatom's. Other atoms first have to leave theirs.", "simulation": "Our own mean-field rate equations, with 15 sites a nm² and nothing fitted to measurements, ran from the clean face for up to 100 cycles. Residues can go on building up for thousands, so even a growth that isn't marked as still changing may later fall, or stop. By-products never return, one with a metal, Si or B but no C or H leaves no faster than its vapour pressure in that functional allows (where it isn't also a reactant, and the calculated solids and 100 Pa of O2 can make it up; RPBE's is often many powers of ten above the others', and can give false etching), and the face keeps its structure. In a cycle, residues stay on top and block the face, and a solid that their chemical potentials favour is only noted. The precursor was also run by itself, on the steps that all its cycles on this face share, and once more with its metal's carbides, nitrides, oxides and phosphides free to grow and one atomic layer of the film within reach. Any carbon of its own can also become graphite, with no barrier, in a third such run, and in no other. In those three its own O, and its N except on a nitride, are crowded as its other fragments are. No other solid has a surface of its own, so the model can miss the growth of an oxide that ends a real window. The cycles ended sooner only where they repeated exactly, or were very slow to integrate. Any others are marked as still changing if their deposit varied by over 5% plus 0.005 atoms a nm² in the last 30, unless they swing. A swing's mean can depend on the time steps. Bare foreign adatoms that are under 1e-20 a site name no solid, unless the face also holds islands of them, or bare carbon chains.", "crowding": "A fragment's binding weakens as in DFT's layers of it, or of one with the same two or more atoms other than H, and steeply beyond the densest, which a small cell can make too sharp for a large ligand. Any other, and NH3, is raised by the layer's spreading pressure times its van der Waals footprint, and if it's volatile by at most its binding. Any attraction in DFT's layers is left out, unless single atoms gather into islands. A gas with a calculated vapour pressure counts as volatile above 1e-4 Pa, a sharp switch that can itself start or stop the growth. Only this cycle's own layers lend their curves, so another cycle on this face may crowd the same fragment differently. A molecule that may lie on top of the layer takes almost no room, so one that evaporates slowly can pile up past a layer. A metal complex's saddle is raised as its reactants are, and any other by the mean of its two sides. There are no hydrogen bonds between unlike species, so NH3 and H2O are hindered too much. In 5678 of our rev-vdW-DF2 calculations of a fragment or a saddle in a layer of another, made after this rule was chosen, the mean rise was 0.52 eV, and 0.80 eV by this rule, whose mean error was 0.50 eV (77% of the rises' mean size). 40% of those layers were of O, CO, Cl or F, and 75% on pure metals. A full layer can jam, since a step's products need their whole size in it, which can give a false lack of growth. Growth can be very sensitive to those sizes: making one residue 7% smaller cut one cycle's a hundredfold, and giving fragments that differ only in H their own sizes, in place of one, moved some onsets by over 200 K, in several functionals alike. The model also assumes that H crowds only H, that bare metal atoms crowd only each other, that a co-reactant's own O, N, halogen, Si, B, Al or Zn species crowd only each other (but for O beside a halide or oxide precursor), and that all the rest crowd each other. In DFT's layers those groups do crowd each other. The assumption stands in for a real layer's defects and for reactions on top of it, so the groups' amounts can add up to more than a real face holds. One further run has a single group. Where a layer was calculated in two cells, and its lone fragment binds more strongly in the wider one than in the narrower, that gain is left out, as is any smaller repulsion."}, "checks_against_measurements": ["This model missed our pass mark against published processes (70% of each outcome right, and temperatures within 50 K, better than guessing their median and 75% in order). So did an earlier version, whose cases guided its changes. It ran at its own doses, on flat faces, and is fitted to no case, but wasn't built blind to any. Growth counted, self-limited or not, at any temperature that the paper tried, unless one foreign solid stayed favoured. The figures are rev-vdW-DF2's. Its new cases are too few for a pass. Of 6 processes that grew the metal, it grew it in 3, but all of those are just old cases with one more dose. In 6 that grew an oxide or a nitride, it grew no metal, but nothing else either. For 7 precursors, its temperatures of decomposition were a mean 219 K from the published ones (42% of the absolute temperature; +162 K with its sign), or 120 K (23%; +40 K) if their carbon can become graphite, against 85 K for guessing their median. Many of the published ones are only upper bounds, and one is disputed. On the old cases, which are no test of the changes, it grew the metal in 19 of the 24 that did (RPBE in 4, and rev-vdW-DF2 in 2 if every adsorbate crowds every other), and wrongly in 3 of the 11 that didn't. It was off by 78 K (16%; +58 K) in 18 lowest reported temperatures of growth, against 47 K for guessing, and by 267 K (50%; +255 K) in 8 of decomposition, or 126 K (24%; +37 K) with graphite, against 86 K. Temperatures outside 50 to 650 °C count as those ends, and without graphite 9 of the 15 precursors didn't decompose below 650 °C. Most of the processes that grew the metal burn the ligands of Ru, Rh or Ir, and none confirms the model's growth from a chloride, or of a silicide or an aluminide.", "Against the tabulated enthalpies of 26 whole reactions of 12 precursors (halides, carbonyls and RuO₄), for each molecule of precursor, the mean absolute error was 1.57 eV (47% of the mean size) in rev-vdW-DF2, 1.59 (47%) in r²SCAN+rVV10, 1.94 (57%) in optB88-vdW and 1.76 (52%) in RPBE. Every one was too far uphill in every method, so the methods' spread doesn't show this error. VASP repeated three of them in all but RPBE, and was a further 0.05 to 0.36 eV uphill (2% to 13% of the error). In rev-vdW-DF2, 93 differences between them of over 0.3 eV (5.1 on average) were 15% off, and 95% had the right sign. So rev-vdW-DF2 missed our pass mark (0.5 eV and 15%). For 3 that burn two precursors' ligands, the mean absolute error was 5.53 eV (8.9% of the mean size) in rev-vdW-DF2, 4.46 (7.1%) in r²SCAN+rVV10, 5.67 (9.1%) in optB88-vdW and 4.88 (7.8%) in RPBE. So rev-vdW-DF2 missed our pass mark (the same).", "Against 15 barriers of small molecules on Ru, Rh, Ir and NiAl, derived from measurements (three are those of functionals that match molecular beams, one of them RPBE), the mean absolute error was 0.41 eV (46% of the mean size) in rev-vdW-DF2, 0.50 (55%) in r²SCAN+rVV10, 0.35 (39%) in optB88-vdW and 0.16 (18%) in RPBE. On average rev-vdW-DF2 put the 7 from the gas 0.56 eV (77%) too low, the 5 splittings on the surface 0.29 eV (31%) too low and the 3 recombinations 0.28 eV (22%) too high. In rev-vdW-DF2, 29 differences between them of over 0.2 eV (0.87 on average) were 58% off, and 86% had the right sign. So rev-vdW-DF2 missed our pass mark (0.2 eV and 25%, with differences under 50% off and 85% right in sign). RPBE met it. Trends between faces are barely tested. No measured case had a halogen, a precursor or a large ligand, or was on Mo or a silicide.", "Against 9 binding energies of H, O and small molecules on Ru, Rh and Ir, derived from measurements, the mean absolute error was 0.33 eV (29% of the mean size) in rev-vdW-DF2, 0.49 (43%) in r²SCAN+rVV10, 0.33 (29%) in optB88-vdW and 0.29 (25%) in RPBE. In rev-vdW-DF2, all of them were too strong. RPBE's error is mostly that of NH₃ and two alkanes, which it binds too weakly or not at all. In rev-vdW-DF2, 7 differences between them of over 0.2 eV (0.61 on average) were 25% off, and 100% had the right sign. So rev-vdW-DF2 missed our pass mark (0.2 eV and 25%, with differences under 50% off and 85% right in sign). Trends between faces are barely tested. No measured case had a halogen, a precursor or a large ligand, or was on Mo or a compound."], "this_network": {"fragments": 80, "steps": {"with a saddle": 137, "with an estimated top": 5, "dropped, since a fragment of theirs falls apart by itself": 1, "left out for want of a value": 1}, "layers": 13, "left_out": ["CH2* + O* → CH* + OH*"]}, "how_steps_are_given": "Each functional's list is the reaction energy and the barrier (electronic, in eV), and log10 of the rate constant per second at 200, 300 and 400 °C. All are for the bare face, and count from reactants that lie apart, so crowding changes them. A rate is the constant times each reactant's coverage, and a landing's is for one site at its dose's pressure. The bonds and the prefactor are rev-vdW-DF2's, and the prefactor goes with the electronic barrier at 300 °C. The lists of fastest steps rank only scissions, chosen transfers and desorption, and not additions or most other reverse steps, which may be faster.", "cycle": {"simulation": "rev-vdW-DF2's at 275 °C", "outcome": "self-limited growth", "its last cycle's balance for each Rh atom, to two figures, without traces but with side reactions, which an endless supply of gas can make huge": "Rh(C2H4)2Cp(g) + 5.6e+06 O3(g) → Rh(s) + 0.75 C2H4(g) + 7.4 CO2(g) + 0.057 CO(g) + 2.5 H2(g) + 8.5e+06 O2(g) + 2.5 H2O(g)", "route": "One closed route along that cycle's net flows, for one unit of Rh. Others run beside it, so its net reaction needn't be the balance.", "net": {"reaction": "Rh(C2H4)2Cp(g) + 20 O3(g) → Rh(s) + 9 CO2(g) + 9/2 H2(g) + 20 O2(g) + 2 H2O(g)", "electronic energy, and free energy at 200, 300 and 400 °C with each gas at 1 bar, in eV": {"rev-vdW-DF2": [-67.3, -77.14, -79.11, -81.05], "r²SCAN+rVV10": [-76.37, -86.21, -88.18, -90.12], "optB88-vdW": [-68.49, -78.33, -80.3, -82.23], "RPBE": [-70.0, -79.84, -81.81, -83.75]}, "agreement": "The functionals agree on the sign at 300 °C, where they differ by up to 9.07 eV, or 11% of its mean size.", "by_other_methods": {"about": "Enthalpy at 298 K, partly from measurement. The gases and the solid's free atoms are in each method, in Gaussians, with rev-vdW-DF2's vibrations. The atoms condense by their elements' measured enthalpies of sublimation (CRC Handbook, 2000), and a compound forms from its elements in rev-vdW-DF2. It has no spin–orbit coupling, whose lowering of a heavy atom would put deposition further downhill. No rate or simulation uses it. Against the tabulated enthalpies of 12 reductions of gaseous halides and oxides by H₂, the mean absolute error was 0.46 eV (20% of the mean size) in ωB97M-V, 0.55 (23%) in ωB97M(2) and 0.35 (15%) in CCSD(T). So ωB97M-V missed our pass mark (0.5 eV and 15%). On the 26 reactions by which the slabs' methods were checked, the mean absolute error was 0.72 eV (21% of the mean size) in ωB97M-V, 0.85 (25%) in ωB97M(2) and 0.32 (9.4%) in CCSD(T). On the 3 that burn ligands, the mean absolute error was 1.68 eV (2.7% of the mean size) in ωB97M-V, 1.68 (2.7%) in ωB97M(2) and 0.32 (2.1%) in CCSD(T) (on the 1 that gave a value). No scored case had Rh or Ir.", "enthalpy_at_25_°C_eV": {"CCSD(T)": -74.91, "ωB97M-V": -81.25, "ωB97M(2)": -80.1}}}, "doses": [{"dose": "Rh(C2H4)2Cp", "sum": "Rh(C2H4)2Cp(g) + 2 O* → Rh(s) + 2 CCHCHC* + CO2(g) + 9/2 H2(g)", "steps": [{"step": "Rh(C2H4)2Cp(g) → Rh(C2H4)2(Cp)*", "rev-vdW-DF2": [-1.41, 0.0, 3.7, 3.7, 3.7], "r²SCAN+rVV10": [-1.77, 0.0, 3.7, 3.7, 3.7], "optB88-vdW": [-1.38, 0.0, 3.7, 3.7, 3.7], "RPBE": [0.27, 0.27, -3.8, -3.2, -2.7]}, {"step": "Rh(C2H4)2(Cp)* + O* → Rh(C2H4)2* + cyclo[CH(O)CHCHCHCH]*", "note": "Its top isn't a converged saddle, but is held where a learned potential's was.", "rev-vdW-DF2": [-0.9, 0.63, 8.4, 9.2, 9.8], "r²SCAN+rVV10": [-1.0, 0.47, 10.1, 10.6, 11.0], "optB88-vdW": [-0.9, 0.81, 6.4, 7.6, 8.4], "RPBE": [-0.31, 1.56, -1.5, 1.0, 2.8], "log10_prefactor": 14.7}, {"step": "cyclo[CH(O)CHCHCHCH]* → CHCHCHCHCHO*", "rev-vdW-DF2": [-0.4, 0.67, 6.6, 7.7, 8.6], "r²SCAN+rVV10": [-0.53, 0.69, 6.4, 7.6, 8.5], "optB88-vdW": [-0.37, 0.67, 6.5, 7.7, 8.6], "RPBE": [-0.3, 0.68, 6.4, 7.6, 8.5], "bonds_at_the_saddle": "C–C 2.02 Å", "log10_prefactor": 13.7}, {"step": "Rh(C2H4)2* → Rh(C2H4)* + C2H4*", "rev-vdW-DF2": [-0.11, 0.09, 11.3, 11.4, 11.5], "r²SCAN+rVV10": [-0.08, 0.11, 11.2, 11.4, 11.5], "optB88-vdW": [-0.11, 0.11, 11.2, 11.3, 11.4], "RPBE": [-0.23, 0.16, 10.7, 10.9, 11.1], "bonds_at_the_saddle": "Rh–C 2.60 Å", "log10_prefactor": 12.3}, {"step": "CHCHCHCHCHO* → CHCHCHCHCO* + H*", "rev-vdW-DF2": [-0.44, 0.36, 10.7, 11.1, 11.4], "r²SCAN+rVV10": [-0.47, 0.35, 10.8, 11.2, 11.5], "optB88-vdW": [-0.35, 0.44, 9.8, 10.4, 10.8], "RPBE": [-0.46, 0.35, 10.8, 11.2, 11.5], "bonds_at_the_saddle": "C–H 1.49 Å", "log10_prefactor": 14.3}, {"step": "CHCHCHCHCO* → CCHCHCHCO* + H*", "rev-vdW-DF2": [0.01, 0.6, 8.4, 9.3, 9.9], "r²SCAN+rVV10": [-0.09, 0.59, 8.4, 9.3, 10.0], "optB88-vdW": [0.09, 0.68, 7.5, 8.6, 9.3], "RPBE": [0.07, 0.63, 8.0, 9.0, 9.7], "bonds_at_the_saddle": "C–H 1.56 Å", "log10_prefactor": 14.5}, {"step": "CCHCHCHCO* → CHCHCHC* + CO*", "rev-vdW-DF2": [-0.66, 0.7, 6.7, 8.0, 8.8], "r²SCAN+rVV10": [-0.68, 0.77, 6.0, 7.3, 8.3], "optB88-vdW": [-0.6, 0.71, 6.6, 7.9, 8.8], "RPBE": [-0.77, 0.53, 8.6, 9.5, 10.1], "bonds_at_the_saddle": "C–C 1.82 Å", "log10_prefactor": 14.1}, {"step": "Rh(C2H4)* → Rh* + C2H4*", "rev-vdW-DF2": [0.35, 0.52, 6.8, 7.7, 8.4], "r²SCAN+rVV10": [0.32, 0.46, 7.4, 8.2, 8.8], "optB88-vdW": [0.35, 0.52, 6.7, 7.7, 8.3], "RPBE": [0.61, 0.83, 3.4, 4.9, 6.0], "bonds_at_the_saddle": "Rh–C 2.78 Å", "log10_prefactor": 12.3}, {"step": "C2H4* → CH2CH* + H*", "times": "2", "rev-vdW-DF2": [-0.07, 0.45, 9.0, 9.5, 9.9], "r²SCAN+rVV10": [-0.17, 0.44, 9.0, 9.6, 10.0], "optB88-vdW": [0.08, 0.56, 7.8, 8.6, 9.1], "RPBE": [0.13, 0.62, 7.2, 8.1, 8.7], "bonds_at_the_saddle": "C–H 1.61 Å", "log10_prefactor": 13.5}, {"step": "CH2CH* → C2H2* + H*", "times": "2", "rev-vdW-DF2": [-0.42, 0.22, 11.4, 11.7, 11.9], "r²SCAN+rVV10": [-0.46, 0.21, 11.4, 11.7, 11.9], "optB88-vdW": [-0.37, 0.27, 10.8, 11.2, 11.5], "RPBE": [-0.35, 0.28, 10.8, 11.1, 11.4], "bonds_at_the_saddle": "C–H 1.50 Å", "log10_prefactor": 13.6}, {"step": "C2H2* → 2 CH*", "rev-vdW-DF2": [-0.46, 0.68, 6.0, 7.1, 8.0], "r²SCAN+rVV10": [-0.57, 0.65, 6.3, 7.4, 8.2], "optB88-vdW": [-0.4, 0.73, 5.4, 6.7, 7.6], "RPBE": [-0.4, 0.72, 5.5, 6.8, 7.7], "bonds_at_the_saddle": "C–C 2.31 Å", "log10_prefactor": 13.1}, {"step": "C2H2* → CHC* + H*", "rev-vdW-DF2": [0.27, 0.97, 4.6, 6.2, 7.3], "r²SCAN+rVV10": [0.17, 0.93, 5.1, 6.6, 7.7], "optB88-vdW": [0.4, 1.09, 3.3, 5.1, 6.4], "RPBE": [0.39, 1.09, 3.3, 5.1, 6.4], "bonds_at_the_saddle": "C–H 1.61 Å", "log10_prefactor": 14.7}, {"step": "CHC* + CH* → CHCHC*", "rev-vdW-DF2": [0.07, 1.21, 0.1, 2.3, 3.9], "r²SCAN+rVV10": [0.16, 1.35, -1.4, 1.2, 2.9], "optB88-vdW": [0.0, 1.17, 0.5, 2.7, 4.2], "RPBE": [0.01, 1.19, 0.3, 2.5, 4.1], "bonds_at_the_saddle": "C–C 2.00 Å", "log10_prefactor": 13.0}, {"step": "CHCHC* + CH* → CHCHCHC*", "rev-vdW-DF2": [0.0, 0.92, 3.0, 4.7, 5.9], "r²SCAN+rVV10": [0.09, 1.05, 1.6, 3.6, 5.0], "optB88-vdW": [0.0, 0.94, 2.7, 4.5, 5.7], "RPBE": [0.01, 0.95, 2.7, 4.5, 5.7], "bonds_at_the_saddle": "C–C 1.94 Å", "log10_prefactor": 12.8}, {"step": "CHCHCHC* → CCHCHC* + H*", "times": "2", "rev-vdW-DF2": [-0.25, 0.33, 10.8, 11.2, 11.5], "r²SCAN+rVV10": [-0.31, 0.3, 11.0, 11.4, 11.7], "optB88-vdW": [-0.21, 0.38, 10.2, 10.7, 11.1], "RPBE": [-0.23, 0.36, 10.4, 10.9, 11.3], "bonds_at_the_saddle": "C–H 1.57 Å", "log10_prefactor": 14.1}, {"step": "CO* + O* → CO2*", "rev-vdW-DF2": [0.95, 1.43, -2.1, 0.6, 2.5], "r²SCAN+rVV10": [1.12, 1.54, -3.2, -0.3, 1.7], "optB88-vdW": [0.86, 1.39, -1.6, 1.0, 2.9], "RPBE": [0.38, 1.36, -1.2, 1.3, 3.1], "bonds_at_the_saddle": "O–C 1.78 Å", "log10_prefactor": 13.2}, {"step": "CO2* → CO2(g)", "rev-vdW-DF2": [0.17, 0.17, 12.3, 12.4, 12.5], "r²SCAN+rVV10": [0.27, 0.27, 11.3, 11.6, 11.8], "optB88-vdW": [0.23, 0.23, 11.7, 11.9, 12.1], "RPBE": [-0.11, 0.0, 13.0, 13.1, 13.1], "log10_prefactor": 14.0}, {"step": "2 H* → H2*, with no saddle by assumption", "times": "9/2", "note": "Many starts of H2* fell apart as they relaxed on the learned potential PET-MAD, so the simulation lets it split and rejoin with no saddle, beside any path that has one. DFT didn't test that.", "reaction_energy_eV": {"rev-vdW-DF2": 0.57, "r²SCAN+rVV10": 0.62, "optB88-vdW": 0.53, "RPBE": 0.53}}, {"step": "H2* → H2(g)", "times": "9/2", "rev-vdW-DF2": [0.47, 0.47, 9.4, 10.2, 10.7], "r²SCAN+rVV10": [0.65, 0.65, 7.4, 8.6, 9.3], "optB88-vdW": [0.39, 0.39, 10.3, 10.9, 11.3], "RPBE": [0.22, 0.22, 12.0, 12.3, 12.6], "log10_prefactor": 14.3}, {"step": "Rh* → Rh(s)", "reaction_energy_eV": {"rev-vdW-DF2": -1.55, "r²SCAN+rVV10": -1.62, "optB88-vdW": -1.47, "RPBE": -1.36}}]}, {"dose": "O3", "sum": "2 CCHCHC* + 20 O3(g) → 8 CO2(g) + 20 O2(g) + 2 H2O(g) + 2 O*", "steps": [{"step": "O3(g) → O2* + O*", "times": "20", "note": "No minimum was found for O3*, whose pieces stand for it.", "rev-vdW-DF2": [-5.22, 0.0, 5.1, 5.0, 5.0], "r²SCAN+rVV10": [-5.83, 0.0, 5.1, 5.0, 5.0], "optB88-vdW": [-5.32, 0.0, 5.1, 5.0, 5.0], "RPBE": [-4.15, 0.0, 5.1, 5.0, 5.0]}, {"step": "CCHCHC* + O* → CCHCHCO*", "times": "2", "rev-vdW-DF2": [0.0, 1.73, -4.7, -1.5, 0.8], "r²SCAN+rVV10": [0.07, 1.94, -6.9, -3.3, -0.8], "optB88-vdW": [-0.02, 1.65, -3.8, -0.8, 1.4], "RPBE": [-0.1, 1.61, -3.4, -0.4, 1.7], "bonds_at_the_saddle": "C–O 1.89 Å", "log10_prefactor": 13.8}, {"step": "CCHCHCO* → CHCHC* + CO*", "times": "2", "rev-vdW-DF2": [-0.43, 0.87, 4.9, 6.5, 7.6], "r²SCAN+rVV10": [-0.47, 0.92, 4.3, 6.0, 7.2], "optB88-vdW": [-0.42, 0.87, 4.9, 6.5, 7.6], "RPBE": [-0.56, 0.68, 6.9, 8.1, 9.0], "bonds_at_the_saddle": "C–C 1.80 Å", "log10_prefactor": 14.1}, {"step": "CHCHC* → CCHC* + H*", "times": "2", "rev-vdW-DF2": [0.23, 0.75, 6.4, 7.6, 8.4], "r²SCAN+rVV10": [0.19, 0.75, 6.4, 7.6, 8.4], "optB88-vdW": [0.32, 0.84, 5.5, 6.8, 7.8], "RPBE": [0.29, 0.81, 5.8, 7.1, 8.0], "bonds_at_the_saddle": "C–H 1.63 Å", "log10_prefactor": 14.2}, {"step": "CCHC* → CHC* + C*", "times": "2", "rev-vdW-DF2": [-0.02, 1.13, 2.1, 4.2, 5.6], "r²SCAN+rVV10": [-0.18, 1.13, 2.2, 4.2, 5.6], "optB88-vdW": [0.04, 1.13, 2.2, 4.2, 5.6], "RPBE": [0.07, 1.18, 1.6, 3.7, 5.2], "bonds_at_the_saddle": "C–C 2.15 Å", "log10_prefactor": 14.1}, {"step": "CHC* + O* → CHCO*", "times": "2", "rev-vdW-DF2": [-0.22, 1.61, -4.2, -1.2, 0.9], "r²SCAN+rVV10": [-0.03, 1.78, -6.0, -2.7, -0.3], "optB88-vdW": [-0.32, 1.57, -3.7, -0.8, 1.3], "RPBE": [-0.56, 1.57, -3.8, -0.9, 1.2], "bonds_at_the_saddle": "C–O 1.90 Å", "log10_prefactor": 13.0}, {"step": "CHCO* → CO* + CH*", "times": "2", "rev-vdW-DF2": [-1.19, 0.24, 11.0, 11.4, 11.7], "r²SCAN+rVV10": [-1.33, 0.2, 11.4, 11.8, 12.0], "optB88-vdW": [-1.13, 0.32, 10.1, 10.7, 11.0], "RPBE": [-1.11, 0.31, 10.2, 10.8, 11.1], "bonds_at_the_saddle": "C–C 1.59 Å", "log10_prefactor": 13.5}, {"step": "O2* → O2(g)", "times": "20", "rev-vdW-DF2": [1.7, 1.7, -1.0, 2.1, 4.2], "r²SCAN+rVV10": [1.71, 1.71, -1.1, 2.0, 4.1], "optB88-vdW": [1.73, 1.73, -1.3, 1.8, 3.9], "RPBE": [0.92, 0.92, 7.3, 8.9, 10.0], "log10_prefactor": 17.0}, {"step": "CH* + O* → HCO*", "times": "2", "rev-vdW-DF2": [0.4, 1.68, -4.6, -1.5, 0.7], "r²SCAN+rVV10": [0.52, 1.84, -6.3, -2.9, -0.4], "optB88-vdW": [0.36, 1.69, -4.6, -1.5, 0.7], "RPBE": [0.28, 1.66, -4.4, -1.3, 0.9], "bonds_at_the_saddle": "C–O 1.81 Å", "log10_prefactor": 13.3}, {"step": "HCO* → CO* + H*", "times": "2", "rev-vdW-DF2": [-1.08, 0.34, 10.3, 10.8, 11.2], "r²SCAN+rVV10": [-1.15, 0.31, 10.7, 11.2, 11.5], "optB88-vdW": [-1.01, 0.39, 9.8, 10.4, 10.9], "RPBE": [-1.15, 0.35, 10.2, 10.8, 11.2], "bonds_at_the_saddle": "C–H 1.19 Å", "log10_prefactor": 13.9}, {"step": "C* + O* → CO*", "times": "2", "rev-vdW-DF2": [-0.96, 1.84, -6.1, -2.7, -0.3], "r²SCAN+rVV10": [-0.79, 2.03, -8.2, -4.4, -1.8], "optB88-vdW": [-1.0, 1.84, -6.1, -2.7, -0.3], "RPBE": [-1.24, 1.8, -5.7, -2.4, 0.0], "bonds_at_the_saddle": "C–O 1.86 Å", "log10_prefactor": 13.5}, {"step": "CO* + O* → CO2*", "times": "8", "values": "as above"}, {"step": "CO2* → CO2(g)", "times": "8", "values": "as above"}, {"step": "H* + O* → OH*", "times": "2", "rev-vdW-DF2": [0.29, 1.29, 0.6, 2.9, 4.5], "r²SCAN+rVV10": [0.29, 1.4, -0.6, 1.9, 3.7], "optB88-vdW": [0.25, 1.3, 0.4, 2.8, 4.4], "RPBE": [0.3, 1.27, 0.8, 3.1, 4.7], "bonds_at_the_saddle": "O–H 1.36 Å", "log10_prefactor": 14.2}, {"step": "OH* + H* → H2O*", "times": "2", "rev-vdW-DF2": [0.03, 0.95, 4.0, 5.8, 7.0], "r²SCAN+rVV10": [0.17, 1.14, 2.0, 4.1, 5.5], "optB88-vdW": [-0.01, 0.94, 4.1, 5.8, 7.0], "RPBE": [-0.24, 0.77, 5.9, 7.3, 8.3], "bonds_at_the_saddle": "O–H 1.53 Å", "log10_prefactor": 14.1}, {"step": "H2O* → H2O(g)", "times": "2", "rev-vdW-DF2": [0.5, 0.5, 10.1, 10.8, 11.3], "r²SCAN+rVV10": [0.64, 0.64, 8.6, 9.6, 10.2], "optB88-vdW": [0.51, 0.51, 10.0, 10.7, 11.2], "RPBE": [0.08, 0.08, 13.0, 13.1, 13.1], "log10_prefactor": 15.2}]}]}, "competing_reactions": {"fastest_steps_of_each_reactant_and_ligand": {"Rh(C2H4)2(Cp)*": [{"step": "Rh(C2H4)2(Cp)* + O* → Rh(C2H4)2* + cyclo[CH(O)CHCHCHCH]*", "values": "as above"}, {"step": "Rh(C2H4)2(Cp)* → Rh(C2H4)2* + (Cp)*", "note": "Its top isn't a converged saddle, but is held where a learned potential's was.", "rev-vdW-DF2": [-1.89, 0.54, 8.0, 8.9, 9.6], "r²SCAN+rVV10": [-2.1, 0.61, 7.2, 8.3, 9.0], "optB88-vdW": [-1.87, 0.51, 8.3, 9.2, 9.8], "RPBE": [-1.26, 0.46, 8.8, 9.6, 10.2], "log10_prefactor": 13.7}, {"step": "Rh(C2H4)2(Cp)* → Rh(cyclo[CCHCHCHCH])(C2H4)2* + H*", "rev-vdW-DF2": [-1.73, 0.59, 7.9, 8.8, 9.4], "r²SCAN+rVV10": [-1.95, 0.61, 7.6, 8.6, 9.3], "optB88-vdW": [-1.64, 0.6, 7.7, 8.7, 9.3], "RPBE": [-0.91, 0.58, 8.0, 8.9, 9.5], "bonds_at_the_saddle": "C–H 1.56 Å", "log10_prefactor": 13.9}, {"step": "Rh(C2H4)2(Cp)* → Rh(C2H4)2Cp(g)", "rev-vdW-DF2": [1.41, 1.41, 2.7, 5.2, 6.9], "r²SCAN+rVV10": [1.77, 1.77, -1.2, 2.0, 4.2], "optB88-vdW": [1.38, 1.38, 3.0, 5.5, 7.2], "RPBE": [-0.27, 0.0, 13.0, 13.1, 13.1], "log10_prefactor": 17.6}], "C2H4*": [{"step": "C2H4* → CH2CH* + H*", "values": "as above"}, {"step": "C2H4* → C2H4(g)", "rev-vdW-DF2": [1.26, 1.26, 3.3, 5.4, 6.9], "r²SCAN+rVV10": [1.49, 1.49, 0.7, 3.3, 5.1], "optB88-vdW": [1.23, 1.23, 3.6, 5.7, 7.2], "RPBE": [0.51, 0.51, 11.2, 12.0, 12.5], "log10_prefactor": 16.5}, {"step": "C2H4* → 2 CH2*", "rev-vdW-DF2": [0.23, 1.23, 0.4, 2.6, 4.1], "r²SCAN+rVV10": [0.11, 1.25, 0.2, 2.4, 3.9], "optB88-vdW": [0.42, 1.32, -0.6, 1.7, 3.4], "RPBE": [0.47, 1.39, -1.3, 1.1, 2.8], "bonds_at_the_saddle": "C–C 1.97 Å", "log10_prefactor": 13.4}], "(Cp)*": [{"step": "(Cp)* → cyclo[CCHCHCHCH]* + H*", "rev-vdW-DF2": [0.69, 1.13, 2.8, 4.7, 6.0], "r²SCAN+rVV10": [0.66, 1.16, 2.6, 4.5, 5.9], "optB88-vdW": [0.74, 1.19, 2.3, 4.2, 5.6], "RPBE": [0.74, 1.19, 2.3, 4.2, 5.6], "bonds_at_the_saddle": "C–H 1.71 Å", "log10_prefactor": 14.7}, {"step": "(Cp)* → CHCHCHCHCH*", "rev-vdW-DF2": [0.36, 1.14, 1.6, 3.6, 5.0], "r²SCAN+rVV10": [0.31, 1.17, 1.3, 3.3, 4.8], "optB88-vdW": [0.44, 1.2, 0.9, 3.0, 4.5], "RPBE": [0.47, 1.23, 0.6, 2.8, 4.3], "bonds_at_the_saddle": "C–C 1.99 Å", "log10_prefactor": 13.6}, {"step": "(Cp)* + O* → cyclo[CCHCHCHCH]* + OH*", "rev-vdW-DF2": [0.98, 1.73, -3.6, -0.7, 1.5], "r²SCAN+rVV10": [0.95, 1.82, -4.6, -1.4, 0.8], "optB88-vdW": [1.0, 1.76, -4.0, -0.9, 1.2], "RPBE": [1.04, 1.77, -4.0, -1.0, 1.2], "bonds_at_the_saddle": "C–H 1.57 Å, H–O 1.13 Å", "log10_prefactor": 14.6}]}, "the_precursor_alone": {"about": "One dose and purge of the precursor on the clean face at 400 °C, in rev-vdW-DF2's simulation.", "gases_given_off_less_taken_up_per_nm2": {"H2(g)": 6.1, "C2H4(g)": 2.4, "Rh(C2H4)2Cp(g)": -2.3}, "left_on_each_nm2": {"CCHCHC*": 3.1, "CCHCHCHC*": 0.63, "C*": 0.25}, "one_of_its_routes": "Rh(C2H4)2Cp(g) → Rh(s) + CCHCHCHC* + 2 C2H4(g) + H2(g)", "steps": [{"step": "Rh(C2H4)2Cp(g) → Rh(C2H4)2(Cp)*", "values": "as above"}, {"step": "Rh(C2H4)2(Cp)* → Rh(cyclo[CCHCHCHCH])(C2H4)2* + H*", "values": "as above"}, {"step": "Rh(cyclo[CCHCHCHCH])(C2H4)2* → Rh(C2H4)2* + cyclo[CCHCHCHCH]*", "rev-vdW-DF2": [0.53, 0.53, 7.2, 8.2, 8.9], "r²SCAN+rVV10": [0.51, 0.61, 6.2, 7.4, 8.2], "optB88-vdW": [0.51, 0.51, 7.9, 8.8, 9.4], "RPBE": [0.4, 0.4, 8.7, 9.5, 10.0], "bonds_at_the_saddle": "Rh–C 2.85 Å", "log10_prefactor": 12.9}, {"step": "Rh(C2H4)2* → Rh(C2H4)* + C2H4*", "values": "as above"}, {"step": "cyclo[CCHCHCHCH]* → CHCHCHCHC*", "rev-vdW-DF2": [-0.57, 0.85, 4.3, 5.8, 6.9], "r²SCAN+rVV10": [-0.67, 0.87, 4.1, 5.6, 6.7], "optB88-vdW": [-0.51, 0.9, 3.8, 5.4, 6.5], "RPBE": [-0.5, 0.89, 3.9, 5.4, 6.6], "bonds_at_the_saddle": "C–C 1.98 Å", "log10_prefactor": 13.3}, {"step": "CHCHCHCHC* → CCHCHCHC* + H*", "rev-vdW-DF2": [-0.23, 0.39, 10.6, 11.1, 11.6], "r²SCAN+rVV10": [-0.3, 0.35, 11.0, 11.5, 11.9], "optB88-vdW": [-0.21, 0.42, 10.2, 10.8, 11.3], "RPBE": [-0.27, 0.37, 10.8, 11.3, 11.7], "bonds_at_the_saddle": "C–H 1.50 Å", "log10_prefactor": 14.5}, {"step": "Rh(C2H4)* → Rh* + C2H4*", "values": "as above"}, {"step": "C2H4* → C2H4(g)", "times": "2", "values": "as above"}, {"step": "2 H* → H2*, with no saddle by assumption", "values": "as above"}, {"step": "H2* → H2(g)", "values": "as above"}, {"step": "Rh* → Rh(s)", "values": "as above"}]}, "by_thermodynamics": {"about": "Each reactant's most favourable overall reaction by itself or with the film, whatever its rate, among the calculated solids and this network's gases, by rev-vdW-DF2's free energy at 300 °C.", "Rh(C2H4)2Cp": {"reaction": "Rh(C2H4)2Cp(g) → Rh(s) + 23/4 C(s) + 13/4 CH4(g)", "electronic energy, and free energy at 200, 300 and 400 °C with each gas at 1 bar, in eV": {"rev-vdW-DF2": [-4.73, -6.01, -6.25, -6.48], "r²SCAN+rVV10": [-4.85, -6.12, -6.36, -6.59], "optB88-vdW": [-4.82, -6.1, -6.34, -6.57], "RPBE": [-3.99, -5.27, -5.51, -5.74]}, "agreement": "The functionals agree on the sign at 300 °C, where they differ by up to 0.85 eV, or 14% of its mean size."}, "O3": {"reaction": "3/2 Rh(s) + O3(g) → 3/2 RhO2(s)", "electronic energy, and free energy at 200, 300 and 400 °C with each gas at 1 bar, in eV": {"rev-vdW-DF2": [-5.55, -4.43, -4.21, -3.99], "r²SCAN+rVV10": [-6.35, -5.22, -5.01, -4.79], "optB88-vdW": [-5.94, -4.82, -4.6, -4.38], "RPBE": [-4.22, -3.1, -2.88, -2.67]}, "agreement": "The functionals agree on the sign at 300 °C, where they differ by up to 2.13 eV, or 51% of its mean size."}}, "decomposition_in_the_gas": {"method": "Single points in Gaussian bases in our DFT code, on PBE0-D3(BJ) structures, for the single steps that a search with the learned potential OrbMol-v2 found likeliest. Saddles have transition-state theory's rates, and bonds that break without one a ceiling, from rejoining at every collision. The rates are for 10 Pa of the vapour in 100 Pa of N2, and are forward ones alone, so less is lost where the products rejoin. Surfaces, chains and routes of several steps aren't counted, and can be far faster. Against 5 measured rates of silanes' and aluminium alkyls' eliminations at high pressure, the rates were off by a mean factor of 18.1 in ωB97M-V, 19.8 in PBE0-D3(BJ) and 86.0 in r²SCAN-D4. As free-energy barriers, in ωB97M-V, 8 differences between them of over 0.2 eV (0.68 on average) were 29% off, and 100% had the right sign. So ωB97M-V missed our pass mark (tenfold, with differences under 50% off and 85% right in sign). No transition metal's rate was checked, nor the slowing at low pressure. These rates aren't in the simulation.", "Rh(C2H4)2Cp": {"fastest_at_400_°C": "Rh(C2H4)2Cp → Rh(C2H4)Cp + C2H4", "log10 of a ceiling on the calculated channels' forward rate per second at 200, 300 and 400 °C": {"ωB97M-V": [0.8, 3.8, 5.6], "PBE0-D3(BJ)": [-0.7, 2.6, 4.8], "r²SCAN-D4": [-1.7, 1.7, 4.1], "ωB97M(2)": [-1.8, 1.7, 4.1], "CCSD(T)": [-0.9, 2.4, 4.7]}}, "O3": {"fastest_at_400_°C": "O3 → O2 + O", "log10 of a ceiling on the calculated channels' forward rate per second at 200, 300 and 400 °C": {"ωB97M-V": [0.5, 1.8, 2.7], "PBE0-D3(BJ)": [0.5, 1.8, 2.7], "r²SCAN-D4": [-1.4, 0.2, 1.4], "ωB97M(2)": [0.3, 1.6, 2.5], "CCSD(T)": [-1.6, 0.1, 1.3]}}}}, "simulated_growth": {"about": "Simulated every 25 °C. Growth is the metal's atoms a nm² in the last cycle, and counts from 0.15. It's unlimited, as in chemical vapour deposition, if it's over 30 or if a dose of the precursor by itself still deposits over a quarter as much after 200 to 1,900 s of it, on the shared steps, which lack any traps or routes that this cycle's add. That deposit may then still be changing, by tenfold or more. What one reactant deposits otherwise is named at about that share, and etching is a net loss of the metal. Such rates assume an endless supply of gas. Self-limited growth needn't be saturated, since the cycle may clear the residues that stop a reactant by itself. A window is where growth is self-limited, the metal's share of the deposit is within 9 at.% of the film's, the precursor doesn't go on depositing with its residues, and no foreign solid is named. One is named only if it's favoured at the end of every dose (in unlimited growth, of the precursor's), among the elements and the incomplete set of compounds, nearly all binary, that were calculated. The face also has to hold over one atom a nm² of each of its foreign elements, even if only in whole ligands, so a solid may be favoured within a window too. Of several, the one that gains most for each of its atoms is named, though another may be more stable. All four functionals put every checked deposition from a halide, a carbonyl or RuO4 too far uphill, by about half of its enthalpy's mean size, so a lack of growth, or etching, may be false even where they agree.", "doubt": "Its outcome depends on steps whose tops weren't found. The precursor's carbon has no sink in the model's main runs, so any that stays shuts the face, and limits the growth by assumption. A lack of deposition by the precursor alone, or a window's upper end, is therefore no sign that it's stable. In the other limit, if its carbon can also become graphite with no barrier, which may be too easy, the precursor alone first goes on depositing at 350 °C in rev-vdW-DF2. Only bare C atoms and chains become graphite, so any other fragments can jam the face, and delay that by over 100 K. RhO2 leaves as fast as its vapour pressure in the model allows at 350 °C in RPBE. That rate is an upper bound, and the pressure can be several powers of ten off, so any etching, onset or end of growth there is unsure. Whether rev-vdW-DF2 has a window rests on which adsorbates are assumed to crowd each other.", "rev-vdW-DF2": {"outcomes": {"50 to 75 °C": "no growth of Rh, with solid RhO2 favoured", "100 to 125 °C": "self-limited growth, with solid RhO2 favoured", "150 to 650 °C": "self-limited growth"}, "°C": [100, 150, 200, 250, 300, 350, 400], "Rh in a cycle": [0.47, 2.2, 2.6, 2.9, 2.9, 3.1, 3.3], "Rh from the precursor alone, with no sink for its carbon": [0.012, 0, 0, 0, 0, 0.0053, 0], "Rh from the precursor alone, if its residues can form solids, and its carbon graphite, with no barrier": [0.028, 0, 0, 0, 0, 0.2, 3.4], "C left in broken ligands by its first dose": [7.7, 14, 15, 16, 16, 16, 16], "at_75_°C_where_the_cycles_give_no_growth": {"left_on_each_nm2": {"O*": 16, "CCHC*": 3.2, "CH3CO*": 2.3}, "most_limiting_step": "None was confirmed. Making Rh(C2H4)2(Cp)* + O* → Rh(C2H4)2* + cyclo[CH(O)CHCHCHCH]* ten times faster both ways raises the growth a few cycles later from 9.9e-05 to 0.00064, the most of 1 tried that pile up no residue, but that gain fades. Over the last 20 of 200 more cycles the mean growth is 6.8e-05 with that haste, and 0.0001 without. No other step was followed so long."}}, "r²SCAN+rVV10": {"outcomes": {"50 to 75 °C": "no growth of Rh, with solid RhO2 favoured", "100 °C": "self-limited growth, with solid RhO2 favoured", "125 to 175 °C": "self-limited growth, with solid Rh2O3 favoured", "200 to 650 °C": "self-limited growth"}, "°C": [100, 150, 200, 250, 300, 350, 400], "Rh in a cycle": [0.18, 2.4, 2.4, 2.8, 2.9, 2.9, 2.9], "Rh from the precursor alone, with no sink for its carbon": [0, 0.01, 0, 0, 0, 0, 0], "Rh from the precursor alone, if its residues can form solids, and its carbon graphite, with no barrier": [0, 0.0099, 0.0068, 0, 0, 0.01, 3.1], "still_changing_in_the_last_cycle": "50 °C", "C left in broken ligands by its first dose": [8.4, 13, 15, 16, 16, 16, 16], "at_75_°C_where_the_cycles_give_no_growth": {"left_on_each_nm2": {"O*": 16, "CCHC*": 3.3, "CH3CO*": 2.1, "CHCHC*": 0.15}, "most_limiting_step": "The face is still slowly filling with C, of which the doses remove less than they bring."}}, "optB88-vdW": {"outcomes": {"50 to 75 °C": "no growth of Rh, with solid RhO2 favoured", "100 to 125 °C": "self-limited growth, with solid RhO2 favoured", "150 to 650 °C": "self-limited growth"}, "°C": [100, 150, 200, 250, 300, 350, 400], "Rh in a cycle": [0.62, 2.6, 2.8, 3.0, 3.1, 3.5, 3.7], "Rh from the precursor alone, with no sink for its carbon": [0, 0, 0, 0, 0, 0.0054, 0], "Rh from the precursor alone, if its residues can form solids, and its carbon graphite, with no barrier": [0.0055, 0, 0, 0, 0, 0.11, 3.2], "C left in broken ligands by its first dose": [5.1, 13, 15, 16, 16, 16, 16], "at_75_°C_where_the_cycles_give_no_growth": {"left_on_each_nm2": {"O*": 16, "CCHC*": 3.3, "CH3CO*": 2.2}, "most_limiting_step": "CH3CO* → CO* + CH3*, in the dose and purge of O3. Its barrier on the bare face is 1.17 eV. Made ten times faster both ways, it raises the growth a few cycles later from 3.9e-05 to 5.8e-05, the most of 1 tried that pile up no residue. Over the last 20 of 200 more cycles the mean growth is 0.00062 with that haste, and 3.8e-05 without."}}, "RPBE": {"outcomes": {"50 to 350 °C": "no growth of Rh, with solid RhO2 favoured", "375 to 425 °C": "no growth of Rh", "450 to 650 °C": "etching"}, "°C": [100, 150, 200, 250, 300, 350, 400], "Rh in a cycle": [0, 0, 0, 0, 0, -0.068, -0.13], "Rh from the precursor alone, with no sink for its carbon": [0, 0, 0, 0, 0, 0, 0], "Rh from the precursor alone, if its residues can form solids, and its carbon graphite, with no barrier": [0, 0, 0, 0, 0, 0, 0], "C left in broken ligands by its first dose": [0, 0, 0, 0, 0, 0, 0], "at_400_°C_where_the_cycles_give_no_growth": {"left_on_each_nm2": {"O*": 7.9}}}, "rev-vdW-DF2, if every adsorbate crowds every other": {"50 to 250 °C": "no growth of Rh, with solid RhO2 favoured", "275 to 325 °C": "no growth of Rh, with solid C favoured", "350 to 475 °C": "self-limited growth, with solid C favoured", "500 to 650 °C": "self-limited growth"}}, "one_simulated_cycle": {"about": "Cycle 3 of rev-vdW-DF2's simulation at 275 °C, on each nm². Only the largest amounts are given.", "doses": [{"dose": "Rh(C2H4)2Cp", "gases_given_off_less_taken_up": {"H2(g)": 6.8, "CO2(g)": 4.1, "H2O(g)": 3.2, "Rh(C2H4)2Cp(g)": -2.9, "C2H4(g)": 2.2, "CO(g)": 0.16}, "left_after_its_purge": {"CCHCHC*": 4.0, "O*": 3.6, "CCHCHCHC*": 0.21}}, {"dose": "O3", "gases_given_off_less_taken_up": {"O2(g)": 24000000, "O3(g)": -16000000, "CO2(g)": 17, "H2O(g)": 4.0, "H2(g)": 0.34}, "left_after_its_purge": {"O*": 15}}]}, "simulated_window_up_to_400_°C": {"rev-vdW-DF2": "150 to 400 °C", "r²SCAN+rVV10": "200 to 400 °C", "optB88-vdW": "150 to 400 °C", "RPBE": "none", "agreement": "The functionals disagree on whether there is one.", "rev-vdW-DF2, if every adsorbate crowds every other": "none", "rev-vdW-DF2, if the steps whose tops weren't found have no barrier": "125 to 400 °C", "what the precursor's own deposition leaves of each window if its carbon can also become graphite with no barrier": {"rev-vdW-DF2": "150 to 350 °C", "r²SCAN+rVV10": "200 to 375 °C", "optB88-vdW": "150 to 350 °C"}, "caveat": "Within rev-vdW-DF2's window, a long dose of the precursor by itself favours solid C. It might go on decomposing on that solid, which the model can't show, so a real window may end far lower.", "solids_within_a_cycle": "At 275 °C rev-vdW-DF2 favours solid C after Rh(C2H4)2Cp, by 0.69 eV an atom; and RhO2 after O3, by 1.21 eV an atom. The model keeps such atoms on top, for another dose to remove, so a real film may be less pure, or that solid.", "self-limited growth, without the window's other conditions": {"rev-vdW-DF2": "100 to 400 °C", "r²SCAN+rVV10": "100 to 400 °C", "optB88-vdW": "100 to 400 °C", "RPBE": "none"}}}